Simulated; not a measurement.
{"material": "amorphous Hf₆₆Si₂₁Al₁₃ oxynitride with 10% N", "family": "amorphous high-κ oxides", "design": {"base": "Hf", "second": "Al", "second_percent": 13, "third": "Si", "third_percent": 21, "fourth": null, "fourth_percent": 0, "nitrogen": 10}, "nominal_atomic_percent": {"Al": 4.57, "Hf": 23.22, "N": 6.48, "O": 58.34, "Si": 7.39}, "method": "One cell of this glass, which learned potentials quenched from the melt and DFT then relaxed. One cell's values scatter about the glass's. Springs kept the hot anions from pairing. So fast a quench leaves more disorder than a real glass has, and the composition may really crystallise or unmix. VASP then calculated the cells in r²SCAN+rVV10 at one k-point, without spin. A cell counts as relaxed if no force is over 0.15 eV/Å. A learned potential proposes how the ions follow a strain or a field, and directions in which it slides are pinned. That can leave one cell's modulus a fifth too high. The moduli are Voigt's averages, an upper bound. Neighbours are counted within 1.32 times the cation's usual distance to its three nearest anions, and their means are over the cations. The mean bond length averages each kind of bond's median. The formation energy is from the elements' crystals and molecules, whose runs had their own cutoff and k-meshes, with no correction. The electrons' responses are plain r²SCAN's. The spectrum is of independent electrons on a finer mesh, with the empty bands raised by HSE06's shift. Tauc's line is fitted where α is 30,000 to 200,000 per cm, and no gap is given where it ends well below the cells' lowest transitions. The index is at 633 nm, from ε∞ in a finite field, with that spectrum's dispersion.", "check_against_measurements": {"summary": "Against measurements on dense films and bulk glasses of oxides and oxynitrides, this method's mean error, and its root-mean-square error in a change, were: density 1% low and 5% (45 cases); Young's modulus 18% low and 21% (29 cases); index 1% high and 3% (34 cases); dielectric constant κ 3% low and 37% (76 cases); Tauc gap 13% low and 23% (31 cases, and 1 with no value). Over amorphous materials of all sorts, they were 1% high and 2% for 50 bond lengths, and 1% high and 13% for 53 coordination numbers. No formation energy or thermal conductivity was compared.", "properties": {"density": {"bar": "met", "least_change_taken_as_resolved": "12%"}, "Young's modulus": {"bar": "missed, with an error in a change of 21% (23% among films), against a bar of 11% and 64% for predicting no change", "least_change_taken_as_resolved": "26%"}, "refractive index": {"bar": "missed, with an error in a change of 4.1% among films, against a bar of 3.5% and 19% for predicting no change", "least_change_taken_as_resolved": "7%"}, "dielectric constant κ": {"bar": "missed, with an error in a change of 37% (45% among films), against a bar of 15% and 90% for predicting no change", "least_change_taken_as_resolved": "57%"}, "Tauc gap": {"bar": "missed, with an error in a change of 23%, against a bar of 9% and 39% for predicting no change", "least_change_taken_as_resolved": "26%"}, "mean bond length": {"bar": "missed, with an error in a change of 2.7% among films, against a bar of 2% and 22% for predicting no change", "least_change_taken_as_resolved": "4%"}, "mean coordination number": {"bar": "missed, with an error in a change of 13% (15% among films), against a bar of 10% and 69% for predicting no change", "least_change_taken_as_resolved": "17%"}}}, "atoms_in_the_cell": {"Al": 4, "Hf": 23, "N": 6, "O": 57, "Si": 7}, "density_g_per_cm3": 7.693, "youngs_modulus_gpa": 161.546, "mean_coordination": 5.706, "mean_bond_length_angstrom": 2.031, "formation_energy_ev_per_atom": -3.291, "static_dielectric_constant": 15.509, "refractive_index": 2.026, "tauc_gap_ev": 4.544, "bulk_modulus_gpa": 144.016, "shear_modulus_gpa": 61.516, "electronic_dielectric_constant": 3.979, "hse06_gap_between_levels_at_gamma_ev": 4.524, "failures": [], "structure_from_the_learned_potential": {"cubic_cell_side_angstrom": 10.55, "positions_angstrom": {"Al": [[7.848, 3.044, 2.765], [6.813, 8.311, 9.274], [5.973, 7.257, 1.661], [5.295, 2.246, 1.181]], "Hf": [[2.512, 8.229, 1.941], [0.261, 9.398, 3.835], [9.905, 4.767, 1.642], [6.449, 0.676, 9.302], [0.531, 2.775, 4.564], [8.34, 9.037, 6.573], [5.518, 10.252, 6.227], [7.627, 7.123, 4.271], [9.056, 8.492, 0.836], [9.214, 3.211, 8.887], [6.743, 4.882, 10.517], [9.968, 1.238, 1.633], [3.795, 2.25, 6.831], [0.664, 6.385, 9.555], [0.877, 0.893, 7.145], [3.173, 5.208, 1.013], [5.75, 3.577, 4.543], [1.565, 2.97, 9.676], [2.258, 8.163, 5.931], [7.513, 10.116, 3.557], [7.877, 2.097, 6.198], [3.107, 8.415, 8.869], [7.481, 5.561, 7.351]], "N": [[5.345, 0.574, 0.56], [5.744, 2.201, 5.925], [2.609, 9.202, 3.778], [0.143, 1.899, 8.73], [7.534, 0.176, 5.559], [8.934, 8.769, 4.568]], "O": [[9.801, 6.473, 0.601], [7.826, 4.556, 1.707], [6.191, 5.549, 5.522], [1.586, 7.345, 7.838], [7.436, 8.168, 2.427], [0.297, 4.625, 5.208], [8.881, 6.397, 5.864], [2.698, 1.927, 8.446], [0.463, 0.858, 3.361], [6.294, 2.916, 10.425], [5.138, 5.724, 0.947], [3.72, 0.558, 5.451], [0.546, 8.388, 2.016], [0.389, 4.543, 8.818], [3.457, 1.043, 2.765], [6.579, 8.281, 5.55], [7.802, 1.802, 8.306], [5.85, 4.975, 8.545], [7.678, 9.572, 10.231], [9.765, 3.112, 2.894], [6.732, 9.661, 7.869], [9.917, 1.704, 5.894], [5.74, 6.666, 3.382], [4.755, 8.536, 1.66], [2.978, 9.516, 0.272], [3.263, 4.531, 9.517], [1.907, 2.226, 5.958], [2.822, 6.398, 2.496], [1.485, 9.933, 8.631], [7.767, 3.372, 4.515], [1.206, 4.634, 0.709], [1.457, 1.813, 0.956], [7.029, 7.126, 0.136], [10.177, 8.202, 9.55], [0.716, 7.257, 4.869], [0.95, 9.779, 5.803], [5.372, 10.144, 3.933], [4.168, 4.693, 4.161], [5.1, 8.895, 9.647], [5.979, 2.863, 2.686], [2.351, 6.979, 10.493], [7.74, 7.446, 7.99], [3.784, 7.053, 5.333], [1.96, 3.216, 3.201], [5.0, 0.879, 7.949], [8.005, 1.314, 2.46], [10.115, 10.405, 0.057], [3.882, 4.244, 7.017], [3.666, 3.09, 1.237], [9.248, 9.905, 2.325], [8.529, 3.917, 7.032], [8.266, 5.073, 9.257], [9.644, 10.059, 7.804], [9.529, 3.022, 0.397], [4.119, 6.741, 8.34], [9.408, 5.973, 3.42], [3.695, 9.114, 7.082]], "Si": [[4.786, 6.103, 4.609], [4.598, 9.673, 0.484], [4.202, 5.152, 8.309], [2.545, 2.22, 2.119], [3.728, 10.469, 3.936], [10.204, 6.035, 4.876], [10.509, 9.764, 9.16]]}}, "structure_relaxed_by_dft": {"cubic_cell_side_angstrom": 10.528, "positions_angstrom": {"Al": [[7.833, 3.059, 2.762], [6.806, 8.309, 9.25], [5.953, 7.236, 1.656], [5.304, 2.258, 1.156]], "Hf": [[2.488, 8.208, 1.918], [0.246, 9.38, 3.828], [9.896, 4.759, 1.646], [6.45, 0.675, 9.286], [0.546, 2.772, 4.546], [8.34, 9.006, 6.564], [5.508, 10.236, 6.223], [7.609, 7.104, 4.251], [9.058, 8.472, 0.854], [9.189, 3.21, 8.862], [6.74, 4.892, 10.49], [9.946, 1.237, 1.636], [3.793, 2.24, 6.811], [0.669, 6.359, 9.531], [0.902, 0.892, 7.124], [3.163, 5.18, 1.035], [5.729, 3.557, 4.527], [1.564, 2.947, 9.651], [2.248, 8.139, 5.929], [7.48, 10.11, 3.545], [7.88, 2.085, 6.174], [3.104, 8.412, 8.864], [7.463, 5.563, 7.326]], "N": [[5.359, 0.573, 0.584], [5.722, 2.151, 5.883], [2.589, 9.166, 3.767], [0.132, 1.872, 8.72], [7.513, 0.157, 5.554], [8.897, 8.761, 4.545]], "O": [[9.777, 6.456, 0.612], [7.815, 4.555, 1.7], [6.168, 5.526, 5.516], [1.578, 7.32, 7.828], [7.421, 8.143, 2.404], [0.311, 4.616, 5.214], [8.87, 6.393, 5.858], [2.656, 1.877, 8.4], [0.479, 0.864, 3.353], [6.316, 2.907, 10.379], [5.123, 5.703, 0.952], [3.673, 0.54, 5.458], [0.52, 8.356, 2.011], [0.384, 4.514, 8.789], [3.442, 1.041, 2.775], [6.57, 8.236, 5.545], [7.793, 1.79, 8.264], [5.839, 4.968, 8.531], [7.678, 9.563, 10.211], [9.736, 3.108, 2.9], [6.72, 9.642, 7.85], [9.905, 1.698, 5.858], [5.73, 6.644, 3.371], [4.728, 8.507, 1.654], [2.964, 9.527, 0.279], [3.251, 4.522, 9.497], [1.91, 2.237, 5.929], [2.798, 6.384, 2.5], [1.488, 9.897, 8.611], [7.742, 3.382, 4.512], [1.2, 4.627, 0.678], [1.442, 1.801, 0.955], [6.994, 7.112, 0.122], [10.168, 8.179, 9.544], [0.712, 7.251, 4.859], [0.936, 9.758, 5.794], [5.349, 10.109, 3.946], [4.144, 4.676, 4.135], [5.093, 8.901, 9.63], [5.972, 2.877, 2.659], [2.352, 6.976, 10.478], [7.731, 7.442, 7.977], [3.777, 7.038, 5.327], [1.949, 3.243, 3.153], [4.991, 0.895, 7.948], [7.979, 1.326, 2.464], [10.113, 10.369, 0.082], [3.884, 4.234, 6.996], [3.663, 3.063, 1.204], [9.228, 9.901, 2.33], [8.498, 3.912, 7.012], [8.266, 5.088, 9.231], [9.628, 10.038, 7.793], [9.508, 3.018, 0.395], [4.107, 6.737, 8.327], [9.4, 5.957, 3.415], [3.684, 9.09, 7.073]], "Si": [[4.768, 6.083, 4.597], [4.587, 9.666, 0.498], [4.192, 5.147, 8.291], [2.542, 2.208, 2.104], [3.702, 10.433, 3.94], [10.188, 6.02, 4.873], [10.49, 9.744, 9.151]]}}, "run_times": ["melt and quench on the learned potential PET-MAD-S 1.6 (with VASP's single points, to correct its pressure), 6 runs (97 to 102 atoms): 4,451 to 5,090 s each on 4 vCPUs (AMD EPYC, Intel Xeon).", "r²SCAN+rVV10 relaxation in VASP, 6 runs (97 to 102 atoms): 380 to 642 s each on 16 vCPUs (AMD EPYC, Intel Xeon).", "r²SCAN response to a field in VASP, 4 runs (97 to 102 atoms): 726 to 1,857 s each on 16 vCPUs (AMD EPYC, Intel Xeon).", "r²SCAN+rVV10 force constants in VASP, 4 runs (97 to 102 atoms): 459 to 781 s each on 16 vCPUs (AMD EPYC, Intel Xeon).", "r²SCAN+rVV10 elastic constants in VASP, 6 runs (97 to 102 atoms): 618 to 1,461 s each on 16 vCPUs (AMD EPYC, Intel Xeon).", "HSE06 levels in VASP, 4 runs (97 to 102 atoms): 114 to 196 s each on 16 vCPUs (AMD EPYC, Intel Xeon).", "r²SCAN optical spectrum in VASP, 4 runs (97 to 102 atoms): 599 to 973 s each on 16 vCPUs (AMD EPYC, Intel Xeon)."]}